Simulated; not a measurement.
{"formula": "ZrFe2", "space_group": "Fd-3m", "property": "the elastic constants, and the bulk, shear and Young's moduli", "method": {"name": "small strains, starting from the crystal as relaxed in BLYP", "program": "our DFT code", "run_in": "BLYP", "as_run": ["Our DFT code strained the relaxed crystal, in BLYP."], "in_general": "The cell is strained slightly along each independent direction, its atoms are relaxed, and the elastic constants are read from the stresses, in the ground state's own method and magnetic order. The moduli are Hill's means for a dense polycrystal at 0 K. They say how a perfect crystal gives at first, and nothing of when it yields or breaks. Our DFT code, VASP or ABINIT gives the forces and stresses, and our own scripts fit the constants to them. Outside our DFT code they also relax the atoms, and they correct VASP's stress for its cutoff."}, "notes": ["Our DFT code strained the relaxed crystal, in BLYP."], "values": {"bulk_modulus_in_GPa": 139, "shear_modulus_in_GPa": 53, "Young's_modulus_in_GPa": 142}, "structure": {"origin_choice": 2, "cell": {"a": 7.112}, "sites": [["Zr", "8a", 0.125, 0.125, 0.125], ["Fe", "16d", 0.5, 0.5, 0.5]], "relaxed_in": "BLYP", "starting_structure": "a measured one from the Crystallography Open Database"}, "notes_on_the_results": {"notes": ["Elastic constants in GPa (atoms relaxed under strains of about 2%): C₁₁ = 192, C₁₂ = 112, C₄₄ = 65.2.", "A polycrystal, by Hill's mean: bulk modulus 139 GPa, shear modulus 53.5 GPa, Young's modulus 142 GPa, Poisson's ratio 0.33."]}, "run_times": {"this_calculation": ["Our DFT code, BLYP relaxation in a fixed cell for the elastic constants, 3 runs (6 atoms, 14×14×14 k-mesh, spin-polarised): from 7 s (1 step) to 62 s (3 steps) on 16 vCPUs (AMD EPYC), summing to 2.1 min."]}}